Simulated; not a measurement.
{"formula": "LiCa4B3N6", "space_group": "Im-3m", "property": "orbital make-up of the electronic states", "method": {"name": "r²SCAN, with Löwdin's projections of the states", "program": "our DFT code", "known_error": "In our tests on 61 crystals, our DFT code and VASP agreed within 0.05 eV on a centre and 1 point on a share nine times in ten, but another choice of orbitals often changes a share by 10 to 60% of itself, and typically moves a centre by 0.1 eV, or by 0.3 for an early metal's d and 0.7 for a metal's p."}, "notes": ["Our DFT code projects the states on free atoms' orbitals, made orthogonal by Löwdin's method, and our own script averages over energy, so counts and shares are approximate.", "A shell's centre is the mean energy of the middle 80% of its filled states, over all its element's atoms, and its marks are the means around their 10% and 90% points. Its count includes its share of the bonds, so a formally empty shell has one too.", "What a shell has below the lowest energy that is counted, as in the 2s bands of N, O and F, is left out, so its count can be short.", "Energies are from the valence-band top, and states are counted down to −12 eV. A shell may have gaps between its marks, so its centre is a mean and needn't be a level. Weight in a distant band can pull a mark far out, and the centre too.", "The shares of the highest filled and the lowest empty state are means over any states that are degenerate with them. Those within 0.3 eV can differ, since a flatter band nearby can outweigh that state.", "The empty d shell of Ca is projected on for the shares, and not for the counts.", "The d shell of Ca is wide enough to take in part of the neighbours' states, so its weight in the filled states can be too high.", "The remaining notes are on the crystal's structure and ground state.", "The gap in r²SCAN is typically 20 to 30% too narrow, by our tests."], "caution": "Some of these results are doubtful; see the notes after them.", "values": {"filled_shells": {"B 2p": {"electrons_per_atom": 1.6, "centre_eV": -3.4, "lower_mark_eV": -4.3, "upper_mark_eV": -2.6}, "N 2p": {"electrons_per_atom": 4.4, "centre_eV": -2.44, "lower_mark_eV": -4.4, "upper_mark_eV": -0.7}}, "shares_within_0.3_eV_of_the_valence_band_top_percent": {"N 2p": 93, "Ca 3d": 3, "B 2p": 1, "the rest": 3}, "shares_within_0.3_eV_of_the_conduction_band_bottom_percent": {"Ca 3d": 21, "N 2p": 9, "the rest": 70}, "shares_of_the_highest_filled_state_percent": {"N 2p": 97, "the rest": 3}, "shares_of_the_lowest_empty_state_percent": {"Ca 3d": 20, "N 2p": 7, "the rest": 73}}, "structure": {"cell": {"a": 7.085}, "sites": [["Li", "2a", 0, 0, 0], ["Ca", "8c", 0.25, 0.25, 0.25], ["B", "6b", 0, 0.5, 0.5], ["N", "12e", 0.312, 0, 0]], "relaxed_in": "r²SCAN", "starting_structure": "a measured one from the Crystallography Open Database"}, "ground_state": {"method": "r²SCAN", "program": "our DFT code", "energy_above_hull_meV_per_atom": 0, "magnetic_order": "none"}, "notes_on_the_results": {"notes": ["The rest of the states lies in shells that aren't named, such as most elements' outer s, or in no orbital, as between the atoms. At the conduction-band bottom it is so large that the named shells are a poor description. Most metals' empty p shells aren't projected on, so their neighbours' counts and shares take in part of that weight."]}, "run_times": {"this_property": ["Our DFT code, r²SCAN single point with density of states, 2 runs (14 atoms, 5×5×5 k-mesh, 11×11×11 k-mesh for the density of states): 5 to 7 s each on 16 vCPUs (AMD EPYC).", "Of these, the runs added for the analysis of the shells (methods run: r²SCAN) used 80 vCPU-seconds.", "Of these, the runs added for the analysis of the band edges (methods run: r²SCAN) used 1.9 vCPU-minutes.", "A calculation may also rest on runs that weren't added for it."]}}